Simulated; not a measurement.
{"formula": "Li6Mn5O10", "space_group": "Cm", "property": "electric field gradients and quadrupole couplings", "method": {"name": "r²SCAN+U (U = 1.7 eV on Mn)", "program": "dft", "known_error": "In our tests on 74 crystals, none a known magnet or with a U, 83 quadrupole couplings lay typically 10% from the measured ones, but small ones can be far off, and in four salts with nearly degenerate d orbitals Fe's Mössbauer splittings were mostly 1.6 to 3 times too large."}, "notes": ["The gradients are for atoms at rest. Vzz is the tensor's principal value of largest size. A coupling is the size of eQVzz/h, for the isotope's tabulated quadrupole moment Q (Stone, IAEA, INDC(NDS)-0833, 2021). A site's number counts its element's sites in the structure's order.", "The remaining notes are on the crystal's structure and ground state.", "In our tests on oxides, the gap in r²SCAN with a U missed measured ones by 0.5 eV on average, and was about as often too wide as too narrow.", "r²SCAN+U can choose the wrong magnetic order, or give one to a crystal that really has none."], "caution": "Some of these results are doubtful; see the notes after them.", "values": {"sites": {"Li1": {"Vzz_1e21_V_per_m2": 0.19, "asymmetry": 0.73, "isotope": "7Li", "quadrupole_coupling_size_MHz": 0.184, "highest_NQR_line_MHz": 0.1}, "Li2": {"Vzz_1e21_V_per_m2": -0.21, "asymmetry": 0.56, "isotope": "7Li", "quadrupole_coupling_size_MHz": 0.207, "highest_NQR_line_MHz": 0.109}, "Li3": {"Vzz_1e21_V_per_m2": 0.143, "asymmetry": 0.89, "isotope": "7Li", "quadrupole_coupling_size_MHz": 0.139, "highest_NQR_line_MHz": 0.078}, "Mn1": {"Vzz_1e21_V_per_m2": -4.57, "asymmetry": 0.84, "Vzz_axis": "along b", "isotope": "55Mn", "quadrupole_coupling_size_MHz": 36.5, "highest_NQR_line_MHz": 9.91}, "Mn2": {"Vzz_1e21_V_per_m2": 1.77, "asymmetry": 0.48, "isotope": "55Mn", "quadrupole_coupling_size_MHz": 14.1, "highest_NQR_line_MHz": 4.07}, "Mn3": {"Vzz_1e21_V_per_m2": -1.89, "asymmetry": 0.68, "isotope": "55Mn", "quadrupole_coupling_size_MHz": 15.0, "highest_NQR_line_MHz": 4.2}, "O1": {"Vzz_1e21_V_per_m2": -3.23, "asymmetry": 0.43, "isotope": "17O", "quadrupole_coupling_size_MHz": 2.0, "highest_NQR_line_MHz": 0.579}, "O2": {"Vzz_1e21_V_per_m2": -3.9, "asymmetry": 0.37, "isotope": "17O", "quadrupole_coupling_size_MHz": 2.41, "highest_NQR_line_MHz": 0.706}, "O3": {"Vzz_1e21_V_per_m2": -3.26, "asymmetry": 0.77, "isotope": "17O", "quadrupole_coupling_size_MHz": 2.02, "highest_NQR_line_MHz": 0.554}, "O4": {"Vzz_1e21_V_per_m2": 3.94, "asymmetry": 0.6, "isotope": "17O", "quadrupole_coupling_size_MHz": 2.44, "highest_NQR_line_MHz": 0.689}, "O5": {"Vzz_1e21_V_per_m2": 4.07, "asymmetry": 0.19, "isotope": "17O", "quadrupole_coupling_size_MHz": 2.52, "highest_NQR_line_MHz": 0.75}, "O6": {"Vzz_1e21_V_per_m2": -2.83, "asymmetry": 0.62, "isotope": "17O", "quadrupole_coupling_size_MHz": 1.75, "highest_NQR_line_MHz": 0.494}}}, "structure": {"cell": {"a": 5.629, "b": 14.522, "c": 5.109, "beta": 92.55}, "sites": [["Li", "4b", 0, 0.0919, 0], ["Li", "4b", 0.1014, 0.3986, 0.8208], ["Li", "4b", 0.1601, 0.2161, 0.8057], ["Mn", "2a", 0.8439, 0, 0.4346], ["Mn", "4b", 0.3305, 0.2963, 0.382], ["Mn", "4b", 0.3486, 0.098, 0.3719], ["O", "2a", 0.1772, 0, 0.1911], ["O", "2a", 0.4823, 0, 0.593], ["O", "4b", 0.1841, 0.1934, 0.1764], ["O", "4b", 0.197, 0.392, 0.1742], ["O", "4b", 0.4416, 0.3807, 0.6486], ["O", "4b", 0.4522, 0.1963, 0.6058]], "relaxed_in": "r²SCAN+U (U = 1.7 eV on Mn)", "starting_structure": "a calculated one from the Materials Project"}, "ground_state": {"method": "r²SCAN+U", "program": "dft", "energy_above_hull_meV_per_atom": 58, "magnetic_order": "antiferromagnetic"}, "notes_on_the_results": {"notes": ["By Löwdin's projections, Mn1's d orbitals hold 5.27 electrons, and dxy + dx²−y² − (dxz + dyz)/2 − dz² is −0.02, with z along the axis of Vzz; Mn2's d orbitals hold 5.08 electrons, and dxy + dx²−y² − (dxz + dyz)/2 − dz² is −0.36, with z along the axis of Vzz; Mn3's d orbitals hold 5.08 electrons, and dxy + dx²−y² − (dxz + dyz)/2 − dz² is +0.16, with z along the axis of Vzz. These counts move charge from anions to cations, so they compare only between sites with like neighbours, and to about 0.03 electron. A positive imbalance makes Vzz more positive, but uneven p orbitals, which aren't counted, often outweigh it.", "The gradients are those of the magnetic state, whose order, uneven filling of the orbitals or slight distortion can give a site a gradient or an asymmetry that the structure's symmetry forbids. Where it makes a site's atoms differ, the largest is given. Vzz runs from +1.70 to +1.77 at Mn2, from −0.21 to −0.20 at Li2, from −3.26 to −3.09 at O3 and from +3.65 to +3.94 at O4. An NQR line leaves out the hyperfine field of that order, which would split it.", "Where the asymmetry is near 1, Vzz's sign and axis say little.", "The remaining notes are on the crystal's structure and ground state.", "In its magnetic order, a distortion strains the crystal by up to 0.2% and shifts atoms by up to 0.02 Å, which is averaged out in the structure that is given.", "The electrons with a U may settle in several states, and this is the lowest that a search found in this cell."]}, "run_times": {"this_property": ["r²SCAN+U single point with electric field gradients (42 atoms, 96 k-points, spin-polarised): 2.5 min on 16 vCPUs (Intel Xeon).", "r²SCAN+U single point (42 atoms, 96 k-points, spin-polarised): 2.0 min on 16 vCPUs (Intel Xeon).", "Together these used 72 vCPU-minutes."]}}